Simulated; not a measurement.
{"formula": "NaBrO2·3H2O", "space_group": "P-1", "property": "refractive index and optical absorption", "method": {"name": "r²SCAN+rVV10 by independent particles, moved to HSE06's gap, without excitons, local fields, phonons or spin–orbit coupling", "program": "dft", "known_error": "In our tests on 54 crystals with direct gaps over 1.2 eV, it missed the refractive index measured below the gap by 3% on average, while Abbe numbers were about a quarter too high, and absorption near the edge was often only half the measured."}, "notes": ["Local fields would lower the index and the absorption most for light polarised perpendicular to its chains.", "The onsets share the error of HSE06's gap. In our tests on 150 semiconductors to which it gave 1 to 4 eV, HSE06 missed the measured gap by 0.3 eV on average, and was up to about 1 eV too narrow in ionic ones.", "Coordinates of k are in the reciprocal axes of the conventional cell.", "The remaining notes are on the crystal's structure and ground state.", "The gap in r²SCAN+rVV10 is typically 20 to 30% too narrow, by our tests."], "structure": {"cell": {"a": 5.262, "b": 6.392, "c": 8.77, "alpha": 72.18, "beta": 86.57, "gamma": 69.93}, "sites": [["Na", "2i", 0.2313, 0.0455, 0.0993], ["H", "2i", 0.0929, 0.9233, 0.6491], ["H", "2i", 0.1197, 0.8264, 0.4326], ["H", "2i", 0.2009, 0.1712, 0.7613], ["H", "2i", 0.2412, 0.5947, 0.0635], ["H", "2i", 0.3036, 0.3721, 0.7611], ["H", "2i", 0.3646, 0.7283, 0.9167], ["Br", "2i", 0.3728, 0.3376, 0.3804], ["O", "2i", 0.0097, 0.9259, 0.3336], ["O", "2i", 0.2181, 0.7523, 0.99], ["O", "2i", 0.3005, 0.6521, 0.6168], ["O", "2i", 0.3184, 0.2116, 0.8216], ["O", "2i", 0.3235, 0.3185, 0.1934]], "relaxed_in": "r²SCAN+rVV10", "starting_structure": "a calculated one from the Materials Project"}, "values": {"refractive_index_at_long_wavelengths": 1.58, "electronic_permittivity": 2.51, "refractive_index_at_589_nm": 1.6, "refractive_index_at_589_nm_by_polarisation": {"nearly perpendicular to the ac plane": 1.5, "at 46° from c": 1.58, "at 43° from a": 1.72}, "birefringence_at_long_wavelengths": 0.202, "birefringence_at_589_nm": 0.219, "abbe_number": 41, "onset_of_direct_absorption_at_1_per_μm_eV": 4.56, "onset_above_band_gap_eV": 0.7, "onset_of_direct_absorption_at_10_per_μm_eV": 5.99, "direct_absorption_at_589_nm_per_μm": 0, "efficiency_of_an_ideal_solar_cell_0.5_μm_thick_by_direct_absorption_percent": 0.0}, "ground_state": {"method": "r²SCAN+rVV10", "program": "dft", "energy_above_hull_meV_per_atom": 70, "magnetic_order": "none"}, "notes_on_the_results": {"notes": ["Every transition is moved up by 1.27 eV, which makes the least direct gap 3.98 eV, as in HSE06. The band gap in HSE06 is 3.86 eV, and without phonons nothing is absorbed between the two.", "The transition across r²SCAN+rVV10's least direct gap, at a point near k = (0.52, 0.13, −0.36), is weak: its Kane energy 2|p|²/m is 0.02 eV, as a mean over polarisations. No transition at that point up to 3.0 eV higher has a mean Kane energy of 1 eV.", "Direct absorption that is under 1 per μm, but can still matter in a thick piece, begins at the least direct gap of 3.98 eV.", "Some polarisation reaches 1 per μm at 4.02 eV, and at 5.21 eV all of them do, a spread of 1.19 eV. The first polarisation lies at 48° from b and the last at 44° from c, 65° apart. In between, the strongest absorption falls back to 1.2 per μm, at 5.10 eV.", "Up to 11 eV, the mean ε₂, smoothed, has peaks of 0.20 at 5.3 eV and 2.6 at 7.0 eV."]}, "run_times": {"this_property": ["HSE06 single point with band energies (26 atoms, 48 k-points, bands at 1 k-point): 25 s on 16 vCPUs (AMD EPYC).", "r²SCAN+rVV10 single point with independent-particle optics, 2 runs (26 atoms, 80 k-points): 14 s (1 k-point for the optics, 38 empty bands) and 2.1 min (64 empty bands) on 16 vCPUs (AMD EPYC).", "Together these used 44 vCPU-minutes."]}}